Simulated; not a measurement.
{"formula": "PbTiO3", "space_group": "P2/c", "property": "electronic permittivity and Born charges", "method": {"name": "HSE06 perturbation theory, with the ions held, on the structure from r²SCAN", "program": "dft", "known_error": "In our tests of HSE06 on 19 crystals without moments, the electronic permittivity was typically 2% from the measured one, and at worst 35% too low."}, "notes": ["The indices and the reflectance, at normal incidence, hold well below the gap and above the vibrations, and the polarisability is by Clausius and Mossotti's relation. A single permittivity is a mean over directions, and the single index and the reflectance follow from the mean electronic permittivity. The principal indices are listed lowest first, and the birefringence is their spread.", "Tensors have x along a and y in the plane of a and b, and a Born tensor is that of the atom at its site's listed position, with a row for each direction of the field. An element's sites are numbered in the structure's order.", "The structure's stability wasn't tested in HSE06.", "The values leave out spin–orbit coupling.", "The remaining notes are on the crystal's structure and ground state.", "In a wide-gap oxide of Ti, V, Nb, Ta, Mo or W, the gap in r²SCAN is typically 0 to 15% below the measured edge of absorption, by our tests.", "With spin–orbit coupling a gap in r²SCAN is usually too narrow, so it needn't be nearer the real one than the gap without."], "caution": "The crystal's structure or ground state is in some doubt; see the notes after the results.", "structure": {"cell": {"a": 5.68, "b": 5.169, "c": 6.022, "beta": 105.38}, "sites": [["Pb", "2e", 0, 0.2089, 0.25], ["Ti", "2f", 0.5, 0.706, 0.25], ["O", "2b", 0.5, 0.5, 0], ["O", "4g", 0.2293, 0.1032, 0.6521]], "relaxed_in": "r²SCAN", "starting_structure": "a calculated one from the Alexandria database"}, "values": {"electronic_permittivity": 4.23, "refractive_index": 2.06, "principal_refractive_indices": [1.995, 2.008, 2.162], "birefringence": 0.167, "reflectance_below_the_gap": 0.12, "electronic_polarisability_Å3_per_formula_unit": 10.6, "electronic_permittivity_tensor": [[4.36, 0, 0.35], [0, 4.03, 0], [0.35, 0, 4.3]], "born_charges_e": [{"site": "Pb", "mean": 3.18, "tensor": [[3.18, 0, 0.4], [0, 2.94, 0], [0.34, 0, 3.44]]}, {"site": "Ti", "mean": 4.69, "tensor": [[4.85, 0, 0.57], [0, 4.37, 0], [0.58, 0, 4.85]]}, {"site": "O1", "mean": -2.61, "tensor": [[-1.43, 0.64, 0.46], [0.82, -2.58, -1.79], [0.76, -2.02, -3.82]]}, {"site": "O2", "mean": -2.63, "tensor": [[-3.3, -1.92, -0.72], [-1.58, -2.36, -0.15], [-0.84, -0.07, -2.23]]}]}, "measured": ["Measured on PbTiO3 (P4mm): electronic permittivity 6.25.", "Measured on PbTiO3 (P4mm): electronic permittivity 7 (300 K).", "Measured on PbTiO3 (P4mm): refractive index 2.668 (ceramic, at 633 nm, 300 K, ellipsometry).", "Measured on PbTiO3 (tetragonal, P4mm): refractive index 2.75 (at 589 nm)."], "ground_state": {"method": "r²SCAN", "program": "dft", "energy_above_hull_meV_per_atom": 52, "magnetic_order": "none"}, "notes_on_the_results": {"notes": ["The remaining notes are on the crystal's structure and ground state.", "The crystal's relaxation began in space group C2/c with 20 atoms in the primitive cell, and ended within 0.03 Å of the higher symmetry of space group P2/c.", "The crystal lies 52 meV per atom above another structure of this formula, a measured one (COD 2107521) in space group P4mm."]}, "run_times": {"this_property": ["HSE06 single point (10 atoms, 18 k-points): 11 s on 16 vCPUs (Intel Xeon).", "HSE06 DFPT permittivity and Born charges with their ground state (10 atoms, 18 k-points, further k-points of its own for the field's response): 36 s on 16 vCPUs (Intel Xeon).", "Together these used 13 vCPU-minutes."]}}